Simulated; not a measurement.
{"formula": "RbYP4O12", "space_group": "P2_1/c", "property": "spin–orbit splittings at the band edges", "method": {"name": "r²SCAN with spin–orbit coupling", "program": "dft", "known_error": "In our tests on 11 semiconductors with no atom heavier than tellurium, r²SCAN's split-off energies were typically 5% under the measured ones (in Carrier and Wei, arXiv:cond-mat/0403409), while its gaps are usually too narrow, and its spin splittings have had only one test against measurement (Sakano et al., arXiv:1205.3005)."}, "notes": ["The bands, and so the gap, were made self-consistent with spin–orbit coupling, with no atom moved.", "The crystal has an inversion, which with time reversal keeps every level twofold, so no band's spins are split.", "Coordinates of k are in the reciprocal axes of the conventional cell.", "The remaining notes are on the crystal's structure and ground state.", "The gap in r²SCAN is typically 20 to 30% too narrow, by our tests."], "values": {"r²SCAN_gap_without_the_coupling_eV": 6.44, "r²SCAN_gap_with_the_coupling_eV": 6.44, "valence_top_at": "near k = (0.17, 0.25, −0.5)", "conduction_bottom_at": "Γ", "valence_spin_splitting_meV": 0, "valence_spin_splitting_coefficient_α_eV_Å": 0, "conduction_spin_splitting_meV": 0, "conduction_spin_splitting_coefficient_α_eV_Å": 0}, "structure": {"cell": {"a": 10.301, "b": 8.882, "c": 12.766, "beta": 124.44}, "sites": [["Rb", "4e", 0.2361, 0.0647, 0.0431], ["Y", "4e", 0.3159, 0.7276, 0.8171], ["P", "4e", 0.0248, 0.0247, 0.2784], ["P", "4e", 0.1984, 0.6096, 0.0235], ["P", "4e", 0.3248, 0.1715, 0.3655], ["P", "4e", 0.3884, 0.093, 0.7416], ["O", "4e", 0.0376, 0.5483, 0.8995], ["O", "4e", 0.0713, 0.586, 0.7172], ["O", "4e", 0.134, 0.5934, 0.3029], ["O", "4e", 0.1547, 0.1564, 0.3425], ["O", "4e", 0.1626, 0.7118, 0.0966], ["O", "4e", 0.2669, 0.0483, 0.5963], ["O", "4e", 0.2782, 0.2089, 0.7546], ["O", "4e", 0.2987, 0.6669, 0.9828], ["O", "4e", 0.3695, 0.0289, 0.3326], ["O", "4e", 0.4247, 0.5402, 0.3245], ["O", "4e", 0.4289, 0.2429, 0.4921], ["O", "4e", 0.4784, 0.6787, 0.7438]], "relaxed_in": "r²SCAN", "starting_structure": "a calculated one from the Materials Project"}, "ground_state": {"method": "r²SCAN", "program": "dft", "energy_above_hull_meV_per_atom": 0, "magnetic_order": "none"}, "notes_on_the_results": {"notes": ["Without the coupling, neither edge is a threefold level that lies clear of the other bands, so no split-off energy is given."]}, "run_times": {"this_property": ["r²SCAN+SOC single point with band energies (72 atoms, 18 k-points, with a search for the band edges over many further k-points): 2.2 min on 16 vCPUs (Intel Xeon)."]}}